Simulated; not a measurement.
{"formula": "PdAuBi4", "space_group": "P2_1/c", "property": "Bader charges", "method": {"name": "r²SCAN+rVV10, with Bader's analysis of the density", "program": "our DFT code", "known_error": "In our tests on over 100 crystals, our DFT code's and VASP's mean charges of an element differed by 0.01 e in the median, and by about 0.3 e at most, in perchlorates, where our DFT code's match a calculation with all the electrons."}, "notes": ["Sites are numbered by element in the order of the structure's list, and are given only where an element's atoms differ by 0.05 e or more.", "A Bader charge is not an oxidation state: in a salt it's usually smaller, and in an alloy it also counts how the atoms share the space.", "Our own script averages the atoms' charges, and gives any maximum of the density on a bond between two like atoms of a non-metal or metalloid to those atoms.", "Electrons between the atoms, as in an electride, count as an atom's unless the density has a maximum there.", "The values leave out spin–orbit coupling."], "structure": {"cell": {"a": 6.831, "b": 6.836, "c": 6.833, "beta": 89.96}, "sites": [["Pd", "2a", 0, 0, 0], ["Au", "2d", 0.5, 0, 0.5], ["Bi", "4e", 0.1209, 0.133, 0.6335], ["Bi", "4e", 0.3639, 0.6253, 0.6243]], "relaxed_in": "r²SCAN+rVV10", "starting_structure": "a calculated one from the Alexandria database"}, "values": {"mean_charges_e": {"Pd": -0.54, "Au": -0.69, "Bi": 0.31}, "charges_of_unlike_sites_e": {"Bi1": 0.28, "Bi2": 0.33}, "mean_basin_volumes_Å3": {"Pd": 21.1, "Au": 25.2, "Bi": 28.3}}, "ground_state": {"method": "r²SCAN+rVV10", "program": "our DFT code", "energy_above_hull_meV_per_atom": 18, "magnetic_order": "none"}, "run_times": {"this_property": ["Our DFT code, r²SCAN+rVV10 single point with Bader charges (12 atoms, 250 k-points): 28 s on 16 vCPUs (AMD EPYC)."]}}